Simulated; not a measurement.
{"formula": "VO(PO4)", "space_group": "P4/n", "property": "relaxed structure and formation energy", "method": {"name": "r²SCAN+rVV10", "program": "dft", "known_error": "On layered crystals in our tests, it missed measured formation enthalpies by 0.08 eV per atom and volumes by 1.9% on average. Its competing phases and elements may have used any of our builds. Put on one zero, their energies agreed within 0.13 meV per atom in nine of ten, but about one magnetic run in fifty ended in another state."}, "notes": ["The hull is built from a list of measured and predicted phases of these elements, in the same method. Most of those were relaxed by a learned potential and then loosely by DFT, which in a few left the potential's cell as it was.", "In our tests the cohesive energies of 22 transition metals missed by 0.4 eV per atom on average, and a compound carries its elements' errors in proportion.", "A label such as O1 counts that element's sites, in the structure's order.", "The formation energy is relative to bcc V, black P (measured enthalpies usually start from red P or else from white P, which lies higher) and O₂ molecules.", "In our tests on thirteen oxides of pentavalent V, the gap in r²SCAN was from 13% narrower than the measured one to 30% wider, and more often wider."], "values": {"formation_energy_eV_per_atom": -2.477, "energy_above_hull_meV_per_atom": 0, "cohesive_energy_eV_per_atom": 5.72, "band_gap_eV": 2.33, "gap_is_direct": false, "least_direct_gap_eV": 2.41, "density_g_per_cm3": 3.51, "volume_Å3_per_atom": 10.93, "magnetic_order": "none", "dimensions_of_bonding": 2, "is_polar": false, "nearest_neighbours_Å": {"P–O": 1.53, "V–O": 1.58}, "neighbours": {"V": "5 O (1 at 1.58 and 4 at 1.87 Å) [VO₅ square pyramid]", "P": "4 O at 1.53 Å", "O1": "1 V at 1.58 Å", "O2": "1 P at 1.53 Å and 1 V at 1.87 Å (P–O–V 147°)"}, "lowest_mixture_of_other_formulas": [{"formula": "V2(PO4)3", "space_group": "P2_1/c", "share_of_atoms": 0.809, "formation_energy_eV_per_atom": -2.442, "structure_is_from": "the Materials Project"}, {"formula": "V2O5", "space_group": "P4/n", "share_of_atoms": 0.167, "formation_energy_eV_per_atom": -2.507, "structure_is_from": "our own calculations"}, {"formula": "O2", "space_group": "C2/m", "share_of_atoms": 0.024, "formation_energy_eV_per_atom": -0.068, "structure_is_from": "the Materials Project"}], "energy_above_that_mixture_meV_per_atom": -80}, "measured": ["Measured on VOPO4 (phase not stated): formation enthalpy -1658.5 kJ/mol (298 K).", "Measured on VOPO4 (phase not stated): formation enthalpy -2.4556 eV/atom (298 K).", "Measured on VPO5 (Pnma): volume 11.87 Å³/atom (diffraction)."], "structure": {"origin_choice": 2, "cell": {"a": 6.006, "c": 4.243}, "sites": [["V", "2c", 0.25, 0.25, 0.2957], ["P", "2a", 0.25, 0.75, 0], ["O", "2c", 0.25, 0.25, 0.667], ["O", "8g", 0.05, 0.6961, 0.7903]], "relaxed_in": "r²SCAN+rVV10", "before_relaxation": {"source": "a calculated one from the Materials Project", "space_group": "P4/n", "origin_choice": 2, "cell": {"a": 6.025, "c": 4.311}, "sites": [["V", "2c", 0.25, 0.25, 0.2922], ["P", "2a", 0.25, 0.75, 0], ["O", "2c", 0.25, 0.25, 0.6626], ["O", "8g", 0.0503, 0.7004, 0.7937]]}}, "notes_on_the_results": {"notes": ["DFT reaches this structure both by itself and after a learned potential has taken the relaxation's first steps. No distortion of lower symmetry was looked for, except any that an order of spins or orbitals brings, so the crystal may be unstable against one.", "Through its 5 O, V shares corners with 4 P. Through its 4 O, P shares corners with 4 V.", "The strongest bonds, judged by their lengths, form layers, and the shortest contact between those is V–O at 2.67 Å. The longer bonds between the layers would make it count as three-dimensional if all were about 0.1 Å shorter, so calling it layered says little about how firmly the layers hold.", "The V₂O₅ in the mixture lies 13 meV per atom below a measured form, which is in space group Pmmn (COD 2020756).", "Another structure of this formula, a measured one (COD 1526138) in space group Pnma, lies 6 meV per atom above the crystal.", "The relaxed crystal is itself among the listed phases, one from the Materials Project, and the Materials Project or the COD lists a sample in its space group.", "No moments survive from a start with parallel spins.", "The band gap is indirect, from a point near k = (0.08, 0.4, 0.5) to Z. The least direct gap lies at a point near k = (0.17, 0.08, 0.4). Here k is in the reciprocal axes of the conventional cell."]}, "run_times": {"relaxation_and_ground_state": ["r²SCAN+rVV10 single point, 2 runs (14 atoms, spin-polarised): 9 s (48 k-points) and 14 s (54 k-points) on 4 vCPUs.", "r²SCAN+rVV10 relaxation, 4 runs (14 atoms): from 7 s (54 k-points, 2 steps) to 23 s (48 k-points, 9 steps) on 4 vCPUs, summing to 52 s.", "r²SCAN+rVV10 relaxation (14 atoms, 216 k-points, 2 steps): 4 s on 16 vCPUs (AMD EPYC).", "r²SCAN+rVV10 single point with band energies (14 atoms, 54 k-points, bands at 68 k-points): 6 s on 16 vCPUs (AMD EPYC).", "r²SCAN+rVV10 single point with band energies, 2 runs (14 atoms, 54 k-points): 11 s (bands at 59 k-points) and 11 s (bands at 18 k-points) on 4 vCPUs (Intel Xeon).", "Together these used 9.1 vCPU-minutes."]}}